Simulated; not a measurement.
{"formula": "La3Ta2N5Se2", "space_group": "I4/mmm", "property": "dielectric response", "method": {"name": "r²SCAN perturbation theory, at 0 K", "program": "dft", "known_error": "In our tests against measurements, in r²SCAN, electronic permittivities over 5, in transition metals' compounds, were typically 16% too high (12 crystals)."}, "notes": ["In our tests on crystals that have gaps under 1.5 eV and no Pb or Bi, the electronic permittivity was up to 40% off.", "The indices and the reflectance, at normal incidence, hold well below the gap and above the vibrations, and the polarisability is by Clausius and Mossotti's relation. A single permittivity is a mean over directions, and the single index and the reflectance follow from the mean electronic permittivity. The principal indices are listed lowest first, and the birefringence is their spread.", "Tensors have x along a and y in the plane of a and b, and a Born tensor is that of the atom at its site's listed position, with a row for each direction of the field. An element's sites are numbered in the structure's order.", "The listed frequencies are harmonic, at Γ and transverse, with each degenerate set given once, and a negative one is imaginary. Stability away from Γ wasn't calculated.", "The values leave out spin–orbit coupling.", "The remaining notes are on the crystal's structure and ground state.", "With spin–orbit coupling a gap in r²SCAN is usually too narrow, so it needn't be nearer the real one than the gap without."], "caution": "Some of these results are doubtful; see the notes after them.", "values": {"static_permittivity": null, "electronic_permittivity": 11.1, "ionic_permittivity": null, "refractive_index": 3.33, "principal_refractive_indices": [3.035, 3.465, 3.465], "birefringence": 0.43, "reflectance_below_the_gap": 0.289, "electronic_polarisability_Å3_per_formula_unit": 37.4, "static_permittivity_tensor": null, "electronic_permittivity_tensor": [[12.0, 0, 0], [0, 12.0, 0], [0, 0, 9.21]], "born_charges_e": [{"site": "La1", "mean": 4.06, "tensor": [[4.23, 0, 0], [0, 4.23, 0], [0, 0, 3.72]]}, {"site": "La2", "mean": 4.25, "tensor": [[4.25, 0, 0], [0, 4.25, 0], [0, 0, 4.24]]}, {"site": "Ta", "mean": 9.31, "tensor": [[10.58, 0, 0], [0, 10.58, 0], [0, 0, 6.77]]}, {"site": "N1", "mean": -4.72, "tensor": [[-3.4, 0, 0], [0, -3.4, 0], [0, 0, -7.37]]}, {"site": "N2", "mean": -5.24, "tensor": [[-8.51, 0, 0], [0, -4.19, 0], [0, 0, -3.02]]}, {"site": "Se", "mean": -2.75, "tensor": [[-2.55, 0, 0], [0, -2.55, 0], [0, 0, -3.15]]}], "infrared_active_frequencies_cm-1": [-179, 75, 87, 108, 120, 153, 157, 231, 375, 571, 929], "permittivity_that_each_adds": null, "other_optical_frequencies_cm-1": [-116, 62, 110, 124, 160, 180, 189, 208, 258, 479, 554], "highest_polar_longitudinal_frequency_cm-1": 984}, "structure": {"cell": {"a": 4.118, "c": 23.997}, "sites": [["La", "2a", 0, 0, 0], ["La", "4e", 0, 0, 0.1604], ["Ta", "4e", 0, 0, 0.4189], ["N", "2b", 0, 0, 0.5], ["N", "8g", 0, 0.5, 0.0886], ["Se", "4e", 0, 0, 0.2983]], "relaxed_in": "r²SCAN", "starting_structure": "a calculated one from the Alexandria database"}, "ground_state": {"method": "r²SCAN", "program": "dft", "energy_above_hull_meV_per_atom": 0, "magnetic_order": "none"}, "notes_on_the_results": {"notes": ["The least direct gap is only 0.48 eV in r²SCAN, whose gaps are usually too narrow, so the electronic permittivity and the figures that grow with it may be too large. In our tests r²SCAN's ε∞ was 7% above measurement in GaAs, but 29% in Cu₂O, whose band edge has d states.", "The static permittivity is too unsure to count as a result. A vibration at Γ is imaginary, at 179i cm⁻¹, so in r²SCAN the crystal would distort, unless zero-point motion or heat holds it. The ions' response holds only at a minimum. Moving the atoms along the vibration at 179i cm⁻¹ would lower the space group to Imm2 or Fmm2, or further, depending on how its components are combined. From the electrons and the real vibrations alone, the static permittivity would be 35.6 in the plane of a and b and 46.8 along c, with a mean of 39.3. That leaves out a polar vibration that came out imaginary or at zero, so a real crystal's value may be far higher for a field along that vibration's dipole.", "The lowest optical vibration's kinetic energy is 79% N and 14% Ta, and the highest one's 98% N.", "By site, the lowest vibration's kinetic energy is 66% N2, 14% Ta and 13% N1.", "The structure's symmetry forbids piezoelectricity.", "The remaining notes are on the crystal's structure and ground state.", "In r²SCAN, a gap as narrow as this crystal's is often half the real one, or less."]}, "run_times": {"this_property": ["r²SCAN DFPT Γ-point phonons, permittivity and Born charges with their ground state (12 atoms, 243 k-points, further k-points of its own for the field's response): 2.2 min on 16 vCPUs (Intel Xeon)."]}}